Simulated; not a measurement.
{"material": "amorphous Ga₀.₉Hf₀.₁O₁.₅₅ on InP", "family": "amorphous insulators on silicon, germanium and other cubic channels", "design": {"channel": "InP", "host": "Ga", "guest": "Hf", "share": 0.1, "nitrogen": 0}, "what": "one periodic stack of amorphous Ga₀.₉Hf₀.₁O₁.₅₅ and InP(001), with two interfaces", "formula": "Ga58Hf6In48O111P40", "method": "A stack is periodic, with two abrupt interfaces on InP(001), and has no native oxide, interlayer, hydrogen or fixed charge. Both of the channel's faces end in In. The insulator has just enough extra anions to take the electrons of the faces' cut bonds. The insulator was melted and quenched between the faces by the learned potential PET-MAD, with every mass set to 25 u, under restraints that keep the channel whole, its back bonds free of anions, the anions apart and the film unpolarised. Then r²SCAN relaxed it for up to about eight steps at one k-point, with the channel's inner planes held, and lined up the two sides by the potentials at their atoms. The insulator's edges are medians over 6 cells of the glass alone, which PET-MAD quenched and r²SCAN relaxed. They are from PBE0 with 1/ε∞ of exact exchange, in one snapshot of PET-MAD's zero-point and 300 K vibrations. The channel's edges are HSE06's at r²SCAN's lattice, with the valence edge raised as spin–orbit coupling raises r²SCAN's. The code is our DFT code, but for the channel's lattice and spin–orbit shift and the glass's ε∞, which are VASP's.", "check_against_measurements": {"summary": "This method failed its check, against internal photoemission from one group on 12 channels and photoemission from seven groups on silicon. Between channels, a change in the insulator's conduction edge over the channel's valence edge was 0.68 eV off (root mean square), where 0.5 was allowed and predicting no change gives 0.70. A change of insulator was 0.69 eV off for electrons, against 0.64, and 0.87 for holes, against 0.92. Without silica, both were about twice as far off as predicting no change. Against internal photoemission, the conduction edges of insulators other than silica lay 0.5 eV too low on silicon, on average, and 0.5 eV too high on germanium. Barriers for holes were 0.7 eV too high on average, and Al₂O₃'s and HfO₂'s on silicon 0.9 to 2.3 eV too high. Nine of the alloy channels weren't compared, SiGe among them. The channel's gap, which the barrier for electrons subtracts, is unchecked, as are the density, the permittivity and the bonds.", "properties": {}}, "caveats": ["The potential feels no long-range field, and it sets where the ions near the interface end up, and so the interface's dipole. Melting eight pairs again in r²SCAN moved their mean barriers by up to 0.7 eV, and the standard errors leave that out.", "A stack has a gap if r²SCAN gives it over 0.3 eV at its one k-point. The others are averaged in, and the mean is unsound if they are the majority.", "By our own rule, a cell is partly crystallised if its cations' strongest Bragg peak is over half a perfect crystal's. Glassy ones have 0.15 to 0.4 of it, and some lie between.", "The hybrid's gaps of these glasses can miss those of real films by about 2 eV either way. Silica's is 9.9 eV against a measured 8.9 (Afanas'ev and Stesmans, 2000)."], "this_stack": {"electron_barrier_ev": 0.927, "hole_barrier_ev": 2.614, "r2scan_gap_at_one_k_point_ev": 1.579}, "mean_of_all_stacks": {"electron_barrier_ev": 0.848, "hole_barrier_ev": 2.694, "percent_with_a_gap": 100.0}, "partly_crystallised": false, "strongest_bragg_peak_of_the_cations": 0.171, "mean_atom_of_the_channel_faces": {"bonds_to_insulator_anions": 2.5, "bonds_to_insulator_cations": 0.312, "bonds_along_the_face": 0.0, "share_with_under_four_bonds": 0.0}, "largest_force_left_ev_angstrom": 0.051, "quench_ps": 14.4, "structure_from_learned_potential": {"lattice_angstrom": [[11.81, 0.0, 0.0], [0.0, 11.81, 0.0], [0.0, 0.0, 33.291]], "sites_fractional": [["In", 0.0007, 0.006, 0.4343], ["In", 0.2494, 0.2441, 0.4443], ["In", 0.0175, 0.4981, 0.4488], ["In", 0.241, 0.7469, 0.4291], ["In", 0.5367, 0.0035, 0.4469], ["In", 0.7675, 0.2551, 0.4515], ["In", 0.5007, 0.5023, 0.4515], ["In", 0.7847, 0.7468, 0.4463], ["P", 0.1314, 0.3735, 0.4005], ["P", 0.3861, 0.1169, 0.4046], ["P", 0.1246, 0.8821, 0.3909], ["P", 0.387, 0.6214, 0.3993], ["P", 0.6314, 0.3771, 0.4059], ["P", 0.8693, 0.1344, 0.3973], ["P", 0.6427, 0.8686, 0.4018], ["P", 0.8882, 0.6131, 0.4002], ["In", 0.0018, 0.2543, 0.3554], ["In", 0.2606, 0.0084, 0.354], ["In", 0.9972, 0.7455, 0.3537], ["In", 0.2534, 0.5005, 0.3556], ["In", 0.5057, 0.2531, 0.359], ["In", 0.7502, 0.0018, 0.355], ["In", 0.5075, 0.7541, 0.3563], ["In", 0.749, 0.4984, 0.3574], ["P", 0.125, 0.125, 0.3104], ["P", 0.375, 0.375, 0.3104], ["P", 0.125, 0.625, 0.3104], ["P", 0.375, 0.875, 0.3104], ["P", 0.625, 0.125, 0.3104], ["P", 0.875, 0.375, 0.3104], ["P", 0.625, 0.625, 0.3104], ["P", 0.875, 0.875, 0.3104], ["In", 0.0, 0.0, 0.2661], ["In", 0.25, 0.25, 0.2661], ["In", 0.0, 0.5, 0.2661], ["In", 0.25, 0.75, 0.2661], ["In", 0.5, 0.0, 0.2661], ["In", 0.75, 0.25, 0.2661], ["In", 0.5, 0.5, 0.2661], ["In", 0.75, 0.75, 0.2661], ["P", 0.125, 0.375, 0.2217], ["P", 0.375, 0.125, 0.2217], ["P", 0.125, 0.875, 0.2217], ["P", 0.375, 0.625, 0.2217], ["P", 0.625, 0.375, 0.2217], ["P", 0.875, 0.125, 0.2217], ["P", 0.625, 0.875, 0.2217], ["P", 0.875, 0.625, 0.2217], ["In", 0.0, 0.25, 0.1774], ["In", 0.25, 0.0, 0.1774], ["In", 0.0, 0.75, 0.1774], ["In", 0.25, 0.5, 0.1774], ["In", 0.5, 0.25, 0.1774], ["In", 0.75, 0.0, 0.1774], ["In", 0.5, 0.75, 0.1774], ["In", 0.75, 0.5, 0.1774], ["P", 0.125, 0.125, 0.133], ["P", 0.375, 0.375, 0.133], ["P", 0.125, 0.625, 0.133], ["P", 0.375, 0.875, 0.133], ["P", 0.625, 0.125, 0.133], ["P", 0.875, 0.375, 0.133], ["P", 0.625, 0.625, 0.133], ["P", 0.875, 0.875, 0.133], ["In", 0.9944, 0.003, 0.0881], ["In", 0.2543, 0.2486, 0.0892], ["In", 0.0056, 0.4954, 0.0879], ["In", 0.2513, 0.7484, 0.0885], ["In", 0.5056, 0.9968, 0.0876], ["In", 0.7542, 0.2438, 0.0881], ["In", 0.499, 0.5015, 0.0881], ["In", 0.7446, 0.7547, 0.0861], ["P", 0.1416, 0.378, 0.0429], ["P", 0.385, 0.1303, 0.0469], ["P", 0.1217, 0.8763, 0.0465], ["P", 0.3795, 0.6301, 0.0423], ["P", 0.6227, 0.3683, 0.0476], ["P", 0.8769, 0.124, 0.0377], ["P", 0.6272, 0.8822, 0.0366], ["P", 0.8727, 0.6198, 0.0457], ["In", 0.0266, 0.2443, 0.9997], ["In", 0.2566, 0.0003, 0.0077], ["In", 0.0107, 0.7359, 0.006], ["In", 0.2555, 0.5145, 0.9957], ["In", 0.5045, 0.2546, 0.9965], ["In", 0.7365, 0.0224, 0.9877], ["In", 0.4956, 0.7537, 0.9933], ["In", 0.7606, 0.4811, 0.0038], ["O", 0.6066, 0.7765, 0.7151], ["O", 0.4137, 0.3919, 0.8625], ["O", 0.9366, 0.0944, 0.8532], ["O", 0.6347, 0.9701, 0.7706], ["Ga", 0.3688, 0.3087, 0.5185], ["O", 0.7438, 0.5375, 0.5392], ["O", 0.5843, 0.5443, 0.8957], ["O", 0.998, 0.5004, 0.5129], ["Ga", 0.1978, 0.5233, 0.6419], ["O", 0.3602, 0.6498, 0.7232], ["O", 0.5143, 0.7852, 0.7958], ["O", 0.1204, 0.1006, 0.4636], ["Ga", 0.9347, 0.3985, 0.9213], ["O", 0.1188, 0.6167, 0.9818], ["O", 0.419, 0.1275, 0.8652], ["Hf", 0.2945, 0.0246, 0.842], ["O", 0.0522, 0.2323, 0.5513], ["Ga", 0.3828, 0.3581, 0.6172], ["O", 0.2503, 0.2375, 0.7779], ["Ga", 0.9171, 0.9946, 0.7308], ["O", 0.0145, 0.6574, 0.8197], ["O", 0.6413, 0.6458, 0.4633], ["O", 0.2604, 0.2503, 0.6279], ["Ga", 0.56, 0.7126, 0.6086], ["Ga", 0.3785, 0.7548, 0.8181], ["O", 0.2482, 0.5175, 0.9322], ["O", 0.6296, 0.4316, 0.8158], ["Ga", 0.9224, 0.8617, 0.5181], ["O", 0.9851, 0.0142, 0.9422], ["Ga", 0.5661, 0.4961, 0.9481], ["O", 0.6109, 0.3781, 0.7132], ["Ga", 0.9788, 0.9951, 0.5903], ["Ga", 0.9508, 0.1222, 0.9072], ["Ga", 0.0464, 0.7188, 0.5937], ["O", 0.8244, 0.7364, 0.6562], ["Ga", 0.5304, 0.0886, 0.7704], ["O", 0.7933, 0.1484, 0.906], ["Hf", 0.2093, 0.6227, 0.7469], ["Ga", 0.0136, 0.5184, 0.843], ["O", 0.5027, 0.9367, 0.5085], ["O", 0.4829, 0.248, 0.6389], ["O", 0.7821, 0.7406, 0.7916], ["O", 0.875, 0.495, 0.8161], ["Ga", 0.3098, 0.7524, 0.6138], ["Ga", 0.14, 0.3432, 0.7767], ["O", 0.5927, 0.6374, 0.6569], ["Ga", 0.5311, 0.6917, 0.8887], ["O", 0.2509, 0.0252, 0.5402], ["O", 0.4556, 0.7493, 0.9306], ["O", 0.6323, 0.1559, 0.9629], ["O", 0.1129, 0.0679, 0.6154], ["Ga", 0.1079, 0.6316, 0.9265], ["Hf", 0.6627, 0.8385, 0.8098], ["O", 0.5901, 0.8766, 0.6123], ["O", 0.7583, 0.2447, 0.817], ["Ga", 0.4799, 0.9347, 0.646], ["O", 0.8022, 0.348, 0.7493], ["Ga", 0.1327, 0.1157, 0.518], ["O", 0.2387, 0.7285, 0.796], ["O", 0.8783, 0.3772, 0.5725], ["O", 0.5007, 0.5475, 0.5144], ["O", 0.9538, 0.243, 0.6379], ["O", 0.6768, 0.3886, 0.9576], ["O", 0.4159, 0.7924, 0.6547], ["O", 0.6356, 0.0953, 0.5695], ["O", 0.1799, 0.6628, 0.6152], ["Ga", 0.933, 0.4604, 0.6167], ["O", 0.1656, 0.7195, 0.8871], ["O", 0.9648, 0.8564, 0.8694], ["O", 0.7085, 0.2935, 0.5121], ["O", 0.5371, 0.0052, 0.6891], ["Hf", 0.6346, 0.9208, 0.555], ["O", 0.7951, 0.9317, 0.7032], ["O", 0.3823, 0.0415, 0.6245], ["Ga", 0.3393, 0.4065, 0.9131], ["O", 0.8454, 0.7178, 0.5074], ["O", 0.5891, 0.2414, 0.8894], ["O", 0.0886, 0.4235, 0.6196], ["O", 0.8821, 0.4644, 0.6703], ["O", 0.9406, 0.6014, 0.5903], ["Ga", 0.7262, 0.3909, 0.5542], ["O", 0.98, 0.7481, 0.9457], ["Ga", 0.3824, 0.8924, 0.9195], ["Ga", 0.14, 0.9782, 0.6676], ["O", 0.9849, 0.8496, 0.6121], ["Ga", 0.6053, 0.1773, 0.5197], ["Ga", 0.3838, 0.5551, 0.5509], ["O", 0.5293, 0.231, 0.7968], ["O", 0.2159, 0.4806, 0.7705], ["O", 0.6543, 0.1113, 0.4728], ["O", 0.6336, 0.1652, 0.7368], ["Ga", 0.6704, 0.9183, 0.8978], ["Ga", 0.7518, 0.4423, 0.7078], ["Hf", 0.095, 0.2498, 0.6098], ["Ga", 0.8437, 0.1509, 0.6584], ["O", 0.1377, 0.5638, 0.6903], ["O", 0.7655, 0.5841, 0.7285], ["O", 0.4139, 0.1978, 0.7088], ["Ga", 0.9669, 0.3464, 0.5251], ["O", 0.0118, 0.9278, 0.6912], ["Ga", 0.6344, 0.6326, 0.5172], ["O", 0.153, 0.9475, 0.8188], ["Ga", 0.8807, 0.6289, 0.78], ["O", 0.9234, 0.3234, 0.4733], ["O", 0.3402, 0.4766, 0.6466], ["O", 0.9449, 0.9797, 0.7819], ["Ga", 0.8915, 0.5963, 0.5362], ["O", 0.4379, 0.6319, 0.848], ["Ga", 0.3501, 0.9062, 0.5209], ["O", 0.024, 0.2127, 0.7857], ["Ga", 0.5192, 0.4989, 0.8457], ["Ga", 0.8845, 0.8755, 0.6571], ["Ga", 0.5691, 0.236, 0.692], ["O", 0.0006, 0.6162, 0.7447], ["O", 0.2718, 0.8072, 0.4891], ["O", 0.3581, 0.8901, 0.9756], ["O", 0.3851, 0.3708, 0.4678], ["Ga", 0.2602, 0.146, 0.9335], ["O", 0.2134, 0.8816, 0.6335], ["O", 0.4226, 0.6477, 0.5938], ["O", 0.694, 0.1937, 0.6546], ["O", 0.6994, 0.988, 0.8485], ["O", 0.5322, 0.9683, 0.9171], ["O", 0.4615, 0.1955, 0.5322], ["O", 0.4064, 0.1679, 0.952], ["O", 0.3817, 0.0426, 0.7811], ["Ga", 0.5141, 0.122, 0.916], ["O", 0.0511, 0.7592, 0.5392], ["O", 0.3625, 0.8693, 0.8584], ["O", 0.8042, 0.3784, 0.8907], ["O", 0.0188, 0.2657, 0.9091], ["O", 0.1607, 0.1388, 0.849], ["O", 0.3496, 0.8575, 0.5738], ["Ga", 0.4785, 0.6972, 0.6944], ["Ga", 0.3041, 0.1381, 0.7439], ["Ga", 0.9298, 0.2587, 0.7461], ["O", 0.9095, 0.3728, 0.9744], ["Ga", 0.7109, 0.2721, 0.9233], ["O", 0.439, 0.4054, 0.9577], ["O", 0.1237, 0.6445, 0.4597], ["Ga", 0.6121, 0.2103, 0.6069], ["O", 0.865, 0.0199, 0.6283], ["Hf", 0.0947, 0.7935, 0.8417], ["Ga", 0.0016, 0.503, 0.7073], ["O", 0.2336, 0.0772, 0.6957], ["O", 0.9037, 0.8872, 0.4638], ["O", 0.6255, 0.3553, 0.5912], ["O", 0.1673, 0.1391, 0.9778], ["O", 0.2424, 0.5894, 0.5378], ["O", 0.2294, 0.2462, 0.5064], ["O", 0.7922, 0.9142, 0.5455], ["Ga", 0.3461, 0.1545, 0.661], ["Ga", 0.6453, 0.9301, 0.7166], ["O", 0.7748, 0.911, 0.938], ["O", 0.6132, 0.6049, 0.9827], ["O", 0.6187, 0.7406, 0.5566], ["O", 0.6426, 0.7848, 0.8702], ["O", 0.0114, 0.5205, 0.8995], ["Ga", 0.7837, 0.1191, 0.8483], ["Ga", 0.4832, 0.2571, 0.8474], ["Ga", 0.7197, 0.6879, 0.6902], ["Ga", 0.6589, 0.2949, 0.77], ["Ga", 0.1307, 0.2777, 0.8685], ["Ga", 0.7722, 0.3943, 0.8368], ["O", 0.2461, 0.283, 0.9063], ["O", 0.897, 0.1422, 0.7111], ["O", 0.3698, 0.4005, 0.5645], ["O", 0.1026, 0.392, 0.8332], ["Ga", 0.9333, 0.8786, 0.9218], ["O", 0.2732, 0.0089, 0.9063], ["Ga", 0.1683, 0.6923, 0.5099], ["O", 0.0374, 0.3661, 0.7312], ["Ga", 0.2609, 0.9844, 0.5937], ["Ga", 0.0408, 0.0704, 0.8123], ["O", 0.009, 0.0002, 0.537]]}, "structure_after_r2scan": {"lattice_angstrom": [[11.81, 0.0, 0.0], [0.0, 11.81, 0.0], [0.0, 0.0, 33.291]], "sites_fractional": [["In", 0.9966, 0.0062, 0.4348], ["In", 0.2484, 0.2453, 0.4458], ["In", 0.0091, 0.4998, 0.448], ["In", 0.2359, 0.7464, 0.4294], ["In", 0.5261, 0.0011, 0.4464], ["In", 0.7609, 0.2572, 0.4513], ["In", 0.4949, 0.5039, 0.4522], ["In", 0.7754, 0.7465, 0.4464], ["P", 0.1297, 0.3744, 0.4016], ["P", 0.381, 0.1174, 0.4044], ["P", 0.1212, 0.8832, 0.3913], ["P", 0.3826, 0.6215, 0.3997], ["P", 0.6266, 0.3792, 0.4064], ["P", 0.8653, 0.1353, 0.3981], ["P", 0.6372, 0.8688, 0.402], ["P", 0.8817, 0.6147, 0.4001], ["In", 0.0012, 0.2535, 0.356], ["In", 0.2582, 0.0069, 0.3538], ["In", 0.9956, 0.7446, 0.354], ["In", 0.2512, 0.4992, 0.3556], ["In", 0.5047, 0.2523, 0.3591], ["In", 0.749, 0.001, 0.3553], ["In", 0.5048, 0.7521, 0.3561], ["In", 0.7466, 0.4968, 0.3571], ["P", 0.125, 0.125, 0.3104], ["P", 0.375, 0.375, 0.3104], ["P", 0.125, 0.625, 0.3104], ["P", 0.375, 0.875, 0.3104], ["P", 0.625, 0.125, 0.3104], ["P", 0.875, 0.375, 0.3104], ["P", 0.625, 0.625, 0.3104], ["P", 0.875, 0.875, 0.3104], ["In", 0.0, 0.0, 0.2661], ["In", 0.25, 0.25, 0.2661], ["In", 0.0, 0.5, 0.2661], ["In", 0.25, 0.75, 0.2661], ["In", 0.5, 0.0, 0.2661], ["In", 0.75, 0.25, 0.2661], ["In", 0.5, 0.5, 0.2661], ["In", 0.75, 0.75, 0.2661], ["P", 0.125, 0.375, 0.2217], ["P", 0.375, 0.125, 0.2217], ["P", 0.125, 0.875, 0.2217], ["P", 0.375, 0.625, 0.2217], ["P", 0.625, 0.375, 0.2217], ["P", 0.875, 0.125, 0.2217], ["P", 0.625, 0.875, 0.2217], ["P", 0.875, 0.625, 0.2217], ["In", 0.0, 0.25, 0.1774], ["In", 0.25, 0.0, 0.1774], ["In", 0.0, 0.75, 0.1774], ["In", 0.25, 0.5, 0.1774], ["In", 0.5, 0.25, 0.1774], ["In", 0.75, 0.0, 0.1774], ["In", 0.5, 0.75, 0.1774], ["In", 0.75, 0.5, 0.1774], ["P", 0.125, 0.125, 0.133], ["P", 0.375, 0.375, 0.133], ["P", 0.125, 0.625, 0.133], ["P", 0.375, 0.875, 0.133], ["P", 0.625, 0.125, 0.133], ["P", 0.875, 0.375, 0.133], ["P", 0.625, 0.625, 0.133], ["P", 0.875, 0.875, 0.133], ["In", 0.9912, 0.0059, 0.088], ["In", 0.2506, 0.2517, 0.0891], ["In", 0.0026, 0.4977, 0.0877], ["In", 0.2486, 0.7505, 0.0884], ["In", 0.5036, 0.998, 0.0875], ["In", 0.7515, 0.2461, 0.0878], ["In", 0.4967, 0.5036, 0.0882], ["In", 0.7424, 0.7564, 0.0863], ["P", 0.136, 0.379, 0.0417], ["P", 0.3799, 0.1306, 0.0469], ["P", 0.1161, 0.8765, 0.0465], ["P", 0.3748, 0.6308, 0.0419], ["P", 0.6171, 0.3685, 0.0472], ["P", 0.8704, 0.125, 0.0368], ["P", 0.6231, 0.8825, 0.0359], ["P", 0.866, 0.6193, 0.0454], ["In", 0.0169, 0.2469, 0.999], ["In", 0.2483, 0.0028, 0.0082], ["In", 0.0025, 0.7374, 0.0061], ["In", 0.2489, 0.5167, 0.9952], ["In", 0.4959, 0.2542, 0.9966], ["In", 0.7293, 0.0237, 0.9868], ["In", 0.4878, 0.7559, 0.9931], ["In", 0.7505, 0.4832, 0.0029], ["O", 0.5859, 0.7782, 0.716], ["O", 0.3987, 0.3919, 0.8621], ["O", 0.9225, 0.0993, 0.8523], ["O", 0.6125, 0.971, 0.7712], ["Ga", 0.3675, 0.3128, 0.5218], ["O", 0.7328, 0.5347, 0.5368], ["O", 0.569, 0.5441, 0.895], ["O", 0.9891, 0.5064, 0.5126], ["Ga", 0.1758, 0.5287, 0.6432], ["O", 0.3385, 0.6526, 0.7244], ["O", 0.4947, 0.784, 0.7963], ["O", 0.1114, 0.1076, 0.4642], ["Ga", 0.9204, 0.3981, 0.9211], ["O", 0.1133, 0.6215, 0.982], ["O", 0.4039, 0.1277, 0.8645], ["Hf", 0.2785, 0.0257, 0.8421], ["O", 0.0451, 0.239, 0.5501], ["Ga", 0.3569, 0.3656, 0.6191], ["O", 0.2377, 0.2484, 0.7755], ["Ga", 0.8959, 0.9991, 0.7299], ["O", 0.9947, 0.6599, 0.8215], ["O", 0.6296, 0.6466, 0.4638], ["O", 0.2368, 0.2554, 0.629], ["Ga", 0.5446, 0.7135, 0.6094], ["Ga", 0.3591, 0.7538, 0.8187], ["O", 0.2347, 0.5195, 0.9311], ["O", 0.6137, 0.4327, 0.8154], ["Ga", 0.9087, 0.8651, 0.5177], ["O", 0.9648, 0.0141, 0.9431], ["Ga", 0.5536, 0.4964, 0.9478], ["O", 0.5936, 0.3761, 0.7126], ["Ga", 0.9585, 0.9985, 0.5901], ["Ga", 0.9354, 0.1203, 0.9068], ["Ga", 0.0292, 0.7235, 0.5935], ["O", 0.7987, 0.7411, 0.6554], ["Ga", 0.5103, 0.091, 0.7695], ["O", 0.7783, 0.1476, 0.9052], ["Hf", 0.1869, 0.6264, 0.7476], ["Ga", 0.9959, 0.5188, 0.8435], ["O", 0.4899, 0.9398, 0.5098], ["O", 0.4594, 0.2557, 0.6378], ["O", 0.7634, 0.7432, 0.7913], ["O", 0.8574, 0.4965, 0.8163], ["Ga", 0.2922, 0.7542, 0.6149], ["Ga", 0.1199, 0.3443, 0.7764], ["O", 0.5714, 0.6388, 0.658], ["Ga", 0.5142, 0.6909, 0.8885], ["O", 0.2371, 0.0255, 0.5409], ["O", 0.4415, 0.7495, 0.9306], ["O", 0.6205, 0.1551, 0.962], ["O", 0.0917, 0.0726, 0.6157], ["Ga", 0.0986, 0.6295, 0.9267], ["Hf", 0.6428, 0.8391, 0.8097], ["O", 0.5695, 0.8764, 0.613], ["O", 0.7414, 0.2438, 0.8161], ["Ga", 0.4599, 0.9362, 0.6468], ["O", 0.7847, 0.3499, 0.749], ["Ga", 0.1241, 0.12, 0.5184], ["O", 0.218, 0.7307, 0.7971], ["O", 0.8714, 0.3824, 0.5714], ["O", 0.4871, 0.5506, 0.5156], ["O", 0.9276, 0.2443, 0.6359], ["O", 0.6632, 0.388, 0.9566], ["O", 0.3927, 0.7961, 0.6569], ["O", 0.6255, 0.0911, 0.5701], ["O", 0.161, 0.6667, 0.6157], ["Ga", 0.9151, 0.4651, 0.6171], ["O", 0.1516, 0.7225, 0.8879], ["O", 0.95, 0.8607, 0.87], ["O", 0.7103, 0.2865, 0.5135], ["O", 0.5154, 0.0052, 0.6902], ["Hf", 0.62, 0.9203, 0.5559], ["O", 0.7743, 0.9334, 0.7033], ["O", 0.3639, 0.0446, 0.6248], ["Ga", 0.3257, 0.4075, 0.9128], ["O", 0.8324, 0.72, 0.5075], ["O", 0.5747, 0.2414, 0.8883], ["O", 0.0695, 0.4265, 0.6212], ["O", 0.8628, 0.4682, 0.6705], ["O", 0.924, 0.6055, 0.5902], ["Ga", 0.718, 0.3894, 0.5545], ["O", 0.9657, 0.7472, 0.9463], ["Ga", 0.3672, 0.8925, 0.9197], ["Ga", 0.1185, 0.9837, 0.6671], ["O", 0.9639, 0.8525, 0.6115], ["Ga", 0.603, 0.1732, 0.5204], ["Ga", 0.369, 0.5609, 0.5515], ["O", 0.5119, 0.2325, 0.796], ["O", 0.19, 0.4853, 0.7716], ["O", 0.6372, 0.1158, 0.4714], ["O", 0.6157, 0.1644, 0.7359], ["Ga", 0.6548, 0.9173, 0.8974], ["Ga", 0.7321, 0.4444, 0.7077], ["Hf", 0.072, 0.2535, 0.6099], ["Ga", 0.8157, 0.1537, 0.6565], ["O", 0.1148, 0.5716, 0.691], ["O", 0.7453, 0.5858, 0.7282], ["O", 0.3966, 0.1991, 0.708], ["Ga", 0.9582, 0.3525, 0.524], ["O", 0.9907, 0.9317, 0.6905], ["Ga", 0.6223, 0.6331, 0.5179], ["O", 0.1353, 0.9489, 0.819], ["Ga", 0.8635, 0.6321, 0.7821], ["O", 0.9166, 0.3308, 0.472], ["O", 0.3179, 0.4831, 0.6493], ["O", 0.9267, 0.9835, 0.7809], ["Ga", 0.8787, 0.5974, 0.5357], ["O", 0.4196, 0.6309, 0.8482], ["Ga", 0.3367, 0.9063, 0.522], ["O", 0.0098, 0.2108, 0.7826], ["Ga", 0.5033, 0.4993, 0.8453], ["Ga", 0.8626, 0.8786, 0.6565], ["Ga", 0.5516, 0.2349, 0.6904], ["O", 0.9801, 0.6211, 0.7458], ["O", 0.2591, 0.8103, 0.4893], ["O", 0.3491, 0.8928, 0.9757], ["O", 0.3877, 0.3659, 0.4702], ["Ga", 0.2481, 0.1484, 0.9337], ["O", 0.1926, 0.8851, 0.6337], ["O", 0.4064, 0.6511, 0.5951], ["O", 0.6646, 0.1889, 0.6518], ["O", 0.6845, 0.9874, 0.8481], ["O", 0.5167, 0.9686, 0.9159], ["O", 0.4757, 0.2236, 0.5445], ["O", 0.3945, 0.1727, 0.9511], ["O", 0.3611, 0.0463, 0.7809], ["Ga", 0.5006, 0.1222, 0.9155], ["O", 0.0374, 0.7646, 0.5391], ["O", 0.3435, 0.8694, 0.8585], ["O", 0.7913, 0.3769, 0.8897], ["O", 0.0044, 0.2636, 0.9104], ["O", 0.1474, 0.1424, 0.8471], ["O", 0.3325, 0.8586, 0.5748], ["Ga", 0.457, 0.6995, 0.6956], ["Ga", 0.2849, 0.1417, 0.7431], ["Ga", 0.9119, 0.2601, 0.7444], ["O", 0.8981, 0.378, 0.9745], ["Ga", 0.696, 0.2717, 0.9224], ["O", 0.424, 0.4097, 0.9577], ["O", 0.1148, 0.6469, 0.4589], ["Ga", 0.5802, 0.2173, 0.6024], ["O", 0.8432, 0.0214, 0.6277], ["Hf", 0.0795, 0.7946, 0.8426], ["Ga", 0.9799, 0.5085, 0.7082], ["O", 0.2129, 0.0817, 0.6953], ["O", 0.8963, 0.8878, 0.4633], ["O", 0.6261, 0.3619, 0.5948], ["O", 0.1566, 0.1397, 0.978], ["O", 0.2285, 0.5961, 0.538], ["O", 0.2358, 0.2389, 0.5082], ["O", 0.7762, 0.9163, 0.5437], ["Ga", 0.326, 0.159, 0.6605], ["Ga", 0.6251, 0.9315, 0.7172], ["O", 0.7586, 0.9083, 0.9375], ["O", 0.6049, 0.6056, 0.9813], ["O", 0.6067, 0.7392, 0.5579], ["O", 0.6254, 0.7841, 0.8697], ["O", 0.9983, 0.5204, 0.8999], ["Ga", 0.7685, 0.1187, 0.8476], ["Ga", 0.4679, 0.2573, 0.8468], ["Ga", 0.6983, 0.6899, 0.6907], ["Ga", 0.6419, 0.2939, 0.7689], ["Ga", 0.1149, 0.2779, 0.869], ["Ga", 0.7558, 0.3931, 0.836], ["O", 0.2313, 0.2848, 0.9063], ["O", 0.8735, 0.1456, 0.7093], ["O", 0.3504, 0.4083, 0.5663], ["O", 0.08, 0.3893, 0.8332], ["Ga", 0.9169, 0.8764, 0.9225], ["O", 0.2587, 0.0109, 0.9065], ["Ga", 0.1531, 0.6965, 0.5095], ["O", 0.0172, 0.3706, 0.7308], ["Ga", 0.2433, 0.9853, 0.5943], ["Ga", 0.0251, 0.0711, 0.8113], ["O", 0.9931, 0.0054, 0.5371]]}, "definitions": "The barrier for holes is the channel's valence edge less the insulator's, and that for electrons is the insulator's conduction edge less the channel's. By our own rule, the glass's valence edge passes over one filled level for every 20 anions, which in oxides usually puts it 0.2 to 0.7 eV under the highest, and with nitrogen can put it further. Its conduction edge passes over up to as many empty levels that are spread over fewer than ten atoms.", "run_times": ["r²SCAN and HSE06 on the channel's crystal in our DFT code (8 atoms): 28 s on 16 vCPUs (AMD EPYC).", "melt, quench and vibrations of the glass with PET-MAD, 6 runs (120 atoms): 2,593 to 2,874 s each on 4 vCPUs (AMD EPYC).", "r²SCAN relaxation of the glass in our DFT code, 6 runs (120 atoms): 208 to 909 s each on 16 vCPUs (AMD EPYC, Intel Xeon).", "levels of the glass in our DFT code, once with HSE06 and twice with dielectric-dependent PBE0, 6 runs (120 atoms): 415 to 1,217 s each on 16 vCPUs (AMD EPYC, Intel Xeon).", "melt and quench of the insulator on the channel with PET-MAD, 10 runs (263 atoms): 613 to 1,457 s each on 16 vCPUs (AMD EPYC, Intel Xeon).", "r²SCAN relaxation of the stack in our DFT code, 10 runs (263 atoms): 248 to 883 s each on 16 vCPUs (AMD EPYC, Intel Xeon)."]}